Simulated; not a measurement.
{"formula": "C16H16CdN6O8", "space_group": "P-1", "property": "band gap under pressure", "method": {"name": "r²SCAN+rVV10, from cells of slightly less and more volume with the shape and atoms relaxed, at 0 K", "program": "dft", "known_error": "In our tests of r²SCAN on nine mostly stiff crystals without moments, the gap's dE/d ln V was on average 1.0 eV from the measured one and its dE/dP 7 meV per GPa, though a soft crystal's error per GPa can be many times that."}, "notes": ["Its molecules, chains or layers are only weakly bound to one another, so the modulus, and any slope per GPa, is rough.", "The remaining notes are on the crystal's structure and ground state.", "The gap in r²SCAN+rVV10 is typically 20 to 30% too narrow, by our tests."], "caution": "Some of these results are doubtful; see the notes after them.", "structure": {"cell": {"a": 7.107, "b": 7.577, "c": 8.949, "alpha": 80.71, "beta": 80.33, "gamma": 64.88}, "sites": [["Cd", "1a", 0, 0, 0], ["C", "2i", 0.0873, 0.6775, 0.7682], ["C", "2i", 0.1607, 0.4947, 0.7148], ["C", "2i", 0.2473, 0.5431, 0.9877], ["C", "2i", 0.281, 0.3303, 0.8052], ["C", "2i", 0.3243, 0.3564, 0.9441], ["C", "2i", 0.3537, 0.1215, 0.7753], ["C", "2i", 0.4598, 0.8347, 0.4795], ["C", "2i", 0.4625, 0.1524, 0.3756], ["O", "2i", 0.0204, 0.1733, 0.6005], ["O", "2i", 0.1983, 0.8523, 0.2036], ["O", "2i", 0.2729, 0.5787, 0.349], ["O", "2i", 0.3076, 0.0112, 0.8806], ["N", "2i", 0.1282, 0.7018, 0.9023], ["N", "2i", 0.1487, 0.7508, 0.3195], ["N", "2i", 0.4712, 0.0529, 0.648], ["H", "2i", 0.0069, 0.1903, 0.2983], ["H", "2i", 0.1215, 0.4843, 0.6057], ["H", "2i", 0.2818, 0.5677, 0.0938], ["H", "2i", 0.2889, 0.8986, 0.4939], ["H", "2i", 0.2918, 0.2234, 0.3859], ["H", "2i", 0.4195, 0.2319, 0.0163], ["H", "2i", 0.4742, 0.7762, 0.7218], ["H", "2i", 0.483, 0.3173, 0.5425]], "relaxed_in": "r²SCAN+rVV10", "starting_structure": "a measured one from the Crystallography Open Database"}, "values": {"gap_slope_with_pressure_meV_per_GPa": null, "gap_slope_with_log_volume_eV": null, "least_direct_gap_slope_with_log_volume_eV": -0.98, "hydrostatic_bulk_modulus_GPa": 20.6}, "ground_state": {"method": "r²SCAN+rVV10", "program": "dft", "energy_above_hull_meV_per_atom": 371, "band_gap_eV": 3.19, "magnetic_order": "none"}, "notes_on_the_results": {"notes": ["With 2% less and more volume (steps of 0.02 in ln V), and the shape and atoms relaxed, the pressure changes by +0.45 and −0.37 GPa, which is a bulk modulus of 20.6 GPa. Each 1% of volume changes a by 0.85%, b by 0.28% and c by 0.05%, and the angles too.", "The r²SCAN+rVV10 gap changes by −7 meV when squeezed and by −5 meV when stretched. Those make no single slope. The squeezed side alone gives a dE/d ln V of 0.33 eV and the stretched side −0.25, and neither counts as a result.", "The least direct gap changes by +16 meV when squeezed and by −23 meV when stretched, so its dE/d ln V is −0.98 eV and its dE/dP is 47.5 meV per GPa.", "A slope of under 1 eV in the volume is within the method's error, so even its sign is unsure."]}, "run_times": {"this_property": ["r²SCAN+rVV10 relaxation in a fixed cell, 11 runs (47 atoms, 100 k-points): from 23 s (1 step) to 83 s (9 steps) on 16 vCPUs (AMD EPYC), summing to 10 min.", "r²SCAN+rVV10 single point with band energies, 3 runs (47 atoms, 24 k-points): from 13 s (bands at 78 k-points) to 17 s (bands at 55 k-points) on 16 vCPUs (AMD EPYC), summing to 45 s.", "Together these used 2.9 vCPU-hours."]}}